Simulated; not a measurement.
{"fragment": "Cl", "formula": "Cl", "covered_by": "CH2CHCH2*, 3 in the cell, or 2.9 a nm²", "face": "δ-Ni₂Si(100)", "about": "Part of a network of reactions for the thermal atomic layer deposition of Ni2Si on itself. The slab was cut from the crystal at rev-vdW-DF2's lattice (a = 5.016, b = 3.715, c = 7.040 Å), and is 6.9 Å thick, with its lowest 44% of atoms held and Ni outermost. In rev-vdW-DF2 it had the lowest surface energy, by only 1 to 3%, of 57 endings of 9 low-index faces that aren't polar, each in its smallest cell, at chemical potentials midway between those of the film's equilibria with its two neighbouring solids. In rev-vdW-DF2's tests of this slab with Cl, CO and an adatom, a finer k-mesh than the energies' moved an energy of adsorption by up to 0.007 eV (0.5%), a wider cell (where the site was the same) by 0.009 eV (0.7%), and more held layers by 0.07 eV (5.0%), where the percentages are of those energies' mean size. The film is taken to be this form of the crystal, though it may grow in another, or be amorphous.", "method": "Plane-wave PAW DFT in our DFT code. rev-vdW-DF2 made the structures and vibrations, from starts that learned potentials proposed, and r²SCAN+rVV10, optB88-vdW and RPBE are single points on those structures. optB88-vdW is close kin to rev-vdW-DF2, so their agreement shows little. RPBE has no dispersion, so it binds large fragments too weakly, to the slab and to each other. A star marks what is adsorbed. Energies are electronic, with no zero-point energy unless they say so. PET-MAD ran with D3 dispersion. The slab is Ni48Si24, with its lowest 32 atoms held, in a cell of 1.05 nm² by 22.5 Å, with a dipole correction. Its k-mesh is 2×2 shifted for structures and 3×3 for energies, which are extrapolated from a Gaussian smearing of 0.2 eV. Each energy had a search for lower electronic states. rev-vdW-DF2's also tested for a magnet, and the other methods have spin only where it found one. In a bond or a structure the slab's atoms are marked (s) and the layer's (l), and z is from the slab's highest atom under the layer alone. Atoms count as bonded within 1.22 times the sum of their covalent radii plus 0.1 Å, and hollows of different stacking aren't told apart. Wavenumbers are with the slab held still, so by the reduced mass the stretch of a bond to one of its atoms is too low, by up to about half where that atom is much the lighter. The layer is held still too, so the stretch of a heavy atom's bond to one of its light atoms can be several times too low. The layer's copies are spectators, and whatever the equation names is added to them. Every structure has that same count, which stay whole on the slab but are arranged anew, and its energy is taken against the layer alone, as its own search arranged it, which needn't be the lowest way. What is added can squeeze the spectators into the rest of a small cell, which can cost more than on a wide face at this coverage. Only a metal atom that is added, bare or in a complex, may bond to spectators, and not if one of its ligands is their like. Any other bond to one counts as another species, and so as another step. Whether such a layer would form, or last at a process's temperature, isn't tested here.", "the_layer_alone_in_rev-vdW-DF2": {"copies_by_their_bonds": {"C to 1 Ni (×3)": 3}}, "known_errors": ["Against 9 binding energies of H, O and small molecules on Ru, Rh and Ir, derived from measurements, the mean absolute error was 0.33 eV (29% of the mean size) in rev-vdW-DF2, 0.49 (43%) in r²SCAN+rVV10, 0.33 (29%) in optB88-vdW and 0.29 (25%) in RPBE. In rev-vdW-DF2, all of them were too strong. RPBE's error is mostly that of NH₃ and two alkanes, which it binds too weakly or not at all. In rev-vdW-DF2, 7 differences between them of over 0.2 eV (0.61 on average) were 25% off, and 100% had the right sign. So rev-vdW-DF2 missed our pass mark (0.2 eV and 25%, with differences under 50% off and 85% right in sign). Trends between faces are barely tested. No measured case had a halogen, a precursor or a large ligand, or was on Mo or a compound.", "That check is of clean faces. Among spectators only two values were checked, water's binding among O on Ru and CO's barrier to burning among O on Rh (with 0.44 of a layer, against the measured 0.5), and the mean absolute error was 0.18 eV (20% of the mean size) in rev-vdW-DF2, 0.33 (37%) in r²SCAN+rVV10, 0.18 (21%) in optB88-vdW and 0.27 (30%) in RPBE. These are too few for a pass.", "A lower arrangement may exist. A fragment that is no step's reactant has seldom had such a start.", "Of 161 random states and tops on covered faces, a search twice as long from another seed found one lower by over 0.1 eV for 29 (18%), by 1.12 eV at most, and only a higher one for 25. It found one for 1 of the 2 that had none.", "In 14 random cases with no spin in the narrower cells, VASP's r²SCAN+rVV10 gave the saddles' heights over their two ends within 0.008 eV of this program's on average (1.0% of their mean size), and 0.04 eV at worst."], "search": "The learned potential PET-MAD relaxed 64 starts, and then 32 changes to the lowest. Some were set aside, as it bonded to a spectator (2 starts). Another learned potential relaxed the lowest again. DFT relaxed 5 of the proposed structures.", "reaction": "Cl(g) → Cl*", "its_energy_eV": {"covered": {"rev-vdW-DF2": -3.32, "r²SCAN+rVV10": -3.42, "optB88-vdW": -3.29, "RPBE": -2.69, "range": "0.73 eV, 23% of their mean size (0.13 eV without RPBE)", "signs": "agree"}, "clean": {"rev-vdW-DF2": -3.56, "r²SCAN+rVV10": -3.69, "optB88-vdW": -3.51, "RPBE": -3.08}}, "rise_from_the_clean_face_eV": {"rev-vdW-DF2": 0.24, "r²SCAN+rVV10": 0.27, "optB88-vdW": 0.21, "RPBE": 0.39, "range": "0.18 eV, 65% of their mean size (0.06 eV without RPBE)", "signs": "agree"}, "in_rev-vdW-DF2": {"bonded": "Cl to 1 Ni and 1 Si", "bonded_on_the_clean_face": "Cl to 2 Ni", "bonds_to_the_slab_Å": {"Cl1–Ni(s)": [2.3], "Cl1–Si(s)": [2.36]}, "bader_charge_e": -0.61, "work_function_eV": {"the_layer_alone": 4.24, "with_it": 4.39}, "wavenumbers_cm-1": "88 132 220", "to_the_nearest_spectators_Å": ["Cl1–H(l) 2.70", "Cl1–H(l) 2.83", "Cl1–H(l) 2.88"], "structure_Å": "Cl1 0.00 0.00 1.31; Si(s) 0.96 0.88 -0.66; Ni(s) -0.69 -0.84 -0.71; H(l) 1.04 -2.46 1.70; H(l) 2.29 1.30 2.33; H(l) -2.38 -1.44 2.08"}, "run_times": ["a search for a fragment's layers with the learned potential PET-MAD (152 atoms): 7,235 s on 16 vCPUs (AMD EPYC).", "anneals by molecular dynamics, and relaxations with a learned potential, and not DFT (96 atoms): 108 s on one shared H100.", "relaxations with a learned potential, and not DFT, 2 runs (96 to 97 atoms): 2 s each on one shared H100.", "rev-vdW-DF2 relaxation of a slab in our DFT code, 9 runs (96 to 97 atoms): 74 to 288 s each on 16 vCPUs (AMD EPYC, Intel Xeon).", "rev-vdW-DF2 single point on a slab in our DFT code, with a search for lower electronic states, 4 runs (96 to 97 atoms): 37 to 431 s each on 16 vCPUs (AMD EPYC, Intel Xeon).", "a search for a fragment's poses with the learned potential PET-MAD (73 atoms): 44 s on 16 vCPUs (AMD EPYC).", "a search for a fragment's poses among spectators with the learned potential PET-MAD (97 atoms): 299 s on 16 vCPUs (AMD EPYC).", "r²SCAN+rVV10 single point on a slab in our DFT code, with a search for lower electronic states, 2 runs (96 to 97 atoms): 152 to 570 s each on 16 vCPUs (AMD EPYC).", "optB88-vdW single point on a slab in our DFT code, with a search for lower electronic states, 2 runs (96 to 97 atoms): 41 to 81 s each on 16 vCPUs (AMD EPYC).", "RPBE single point on a slab in our DFT code, with a search for lower electronic states, 2 runs (96 to 97 atoms): 49 to 58 s each on 16 vCPUs (AMD EPYC, Intel Xeon).", "rev-vdW-DF2 force constants of an adsorbate by finite differences in our DFT code (97 atoms): 164 s on 16 vCPUs (Intel Xeon)."]}